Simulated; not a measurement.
{"formula": "YFe4Al8", "space_group": "I4/mmm", "property": "surface energy and work function", "of": {"face": "(1 1 0)", "terminations": ["2 Al, with 2 Al at 0.73 Å and 2 Fe at 1.71 Å beneath it as cut", "YFe2, with 2 Al at 1.37 Å beneath it as cut"]}, "method": {"name": "r²SCAN on a slab", "program": "dft", "known_error": "In our r²SCAN tests on four faces of Fe and Ni, work functions were 0.25 to 1.0 eV too low, and Fe's mean surface energy matched measurement; other magnets' are untested."}, "notes": ["The slab was started in the crystal's magnetic order, and no other was tried at the face.", "The surface stress is rough: in our test on one face of a metal, it went from 0.8 to 1.9 N/m with the mesh and the thickness.", "The moments are sizes, for each element's outermost atoms, however deep those lie. Each is within a sphere whose radius is about 0.4 of its atom's shortest bond, so a change in that bond at the face changes the value by that alone.", "The cut breaks 26.0 Fe–Al (2.52 to 2.64 Å), 19.5 Y–Al (2.98 to 3.16 Å), 6.5 Al–Al (2.74 Å) and 6.5 Y–Fe (3.33 Å) bonds per nm², for the two new faces together.", "The slab's two sides differ, so its energy and stress are their means, and any pair of numbers is in the order of the terminations.", "The slab is bare and stoichiometric. A learned potential (PET-OMat) chose its cut and starting positions, from which r²SCAN relaxed it, with its middle held. A reconstruction may have been missed, and no other thickness was tried.", "The remaining notes are on the crystal's structure and ground state.", "r²SCAN can give a metal moments that are too large, or that the real one lacks, and can choose the wrong order."], "structure": {"cell": {"a": 8.718, "c": 4.997}, "sites": [["Y", "2a", 0, 0, 0], ["Fe", "8f", 0.25, 0.25, 0.25], ["Al", "8i", 0.3416, 0, 0], ["Al", "8j", 0.2776, 0.5, 0]], "relaxed_in": "r²SCAN", "starting_structure": "a calculated one from the Materials Project", "slab": {"atoms": 26, "thickness_A": 12.3, "surface_cell": {"a": 5.0, "b": 6.65, "gamma": 67.9}}}, "values": {"mean_surface_energy_J_per_m2": 2.02, "work_function_eV": [4.06, 3.48], "mean_tensile_surface_stress_averaged_over_directions_N_per_m": 0.7, "outer_atoms_move_out_from_slab_middle_A": [{"Al": -0.1}, {"Fe": -0.07, "Y": 0.03}], "moment_within_spheres_of_topmost_atoms_μB": [{"Fe": 2.12}, {"Fe": 2.76}], "their_moment_within_spheres_in_the_crystal_μB": [{"Fe": 2.01}, {"Fe": 2.01}]}, "ground_state": {"method": "r²SCAN", "program": "dft", "energy_above_hull_meV_per_atom": 0, "magnetic_order": "ferromagnetic"}, "notes_on_the_results": {"notes": ["Another cut of this face gives 1.98 J/m², as the mean of its two sides.", "Another cut of this face gives 2.0 J/m²."]}, "run_times": {"this_property": ["The learned potential PET-OMat, first guess at the structure, which DFT may not use (13 atoms): 8 s on 4 vCPUs (Intel Xeon).", "The learned potential PET-OMat, screening and relaxations of candidate slabs, 3 runs (at most 96 atoms): from 53 s (1 face) to 3.0 min (12 faces) on 16 vCPUs, summing to 4.8 min.", "r²SCAN relaxation in a fixed cell, 6 runs (spin-polarised, cell with vacuum): from 39 s (26 atoms, 64 k-points, 4 steps) to 3.6 min (26 atoms, 64 k-points, 5 steps) on 16 vCPUs, summing to 12 min.", "r²SCAN single point, 10 runs (spin-polarised): from 16 s (13 atoms, 11×11×11 k-mesh) to 3.1 min (26 atoms, 121 k-points, cell with vacuum) on 16 vCPUs, summing to 16 min.", "Together these used 8.8 vCPU-hours.", "These runs were for 6 cuts of its faces together."]}}